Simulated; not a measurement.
{"formula": "CaGe3S4", "space_group": "Cmcm", "property": "Seebeck coefficient against doping and temperature", "of": {"carriers": "holes"}, "method": {"name": "Boltzmann equation at a constant relaxation time, on HSE06's bands with spin–orbit coupling, as our own script fitted them to its levels and r²SCAN's", "program": "The DFT code and BoltzTraP2 26.3.1", "known_error": "In our tests on 16 doped crystals with gaps under 1 eV in r²SCAN, it missed 66 measured coefficients by 20 μV/K in the median, and nine in ten by under 70. Our checks add no k-points between the lines that a note describes, so a value can occasionally be off by several times what they show, above all where many bands cross near an edge, as in a supercell."}, "notes": ["Each mass is that of one parabolic band with as many holes and the same conductivity or Seebeck coefficient.", "The values without an axis are for grains of all orientations side by side.", "While one sign of carrier conducts, the coefficient depends on how the relaxation time changes with energy, and not on its length. The second set of values has scattering in proportion to the density of states, which in doped crystals missed measurements by more, nearly always falling short, and sometimes had the wrong sign.", "Doping only moves the Fermi level in the static crystal's bands, which is crude at 10²¹ per cm³. Phonon drag and polarons are left out, and whether the crystal can be so doped or so heated isn't calculated."], "structure": {"cell": {"a": 7.726, "b": 8.244, "c": 11.128}, "sites": [["Ca", "4c", 0, 0.2416, 0.25], ["Ge", "4c", 0, 0.7813, 0.25], ["Ge", "8e", 0.2794, 0, 0], ["S", "8f", 0, 0.2879, 0.5033], ["S", "8g", 0.2364, 0.9798, 0.25]], "relaxed_in": "r²SCAN", "starting_structure": "a calculated one from the Open Quantum Materials Database"}, "values": {"net_doping_per_cm3": [1e+18, 1e+19, 1e+20, 1e+21], "seebeck_coefficient_microvolt_per_K": {"300 K": [320, 137, 35, null], "600 K": [405, 213, 73, null], "900 K": [462, 270, 119, null]}, "seebeck_coefficient_with_scattering_by_density_of_states_microvolt_per_K": {"300 K": [282, 104, 9, null], "600 K": [358, 167, 21, null], "900 K": [404, 210, 41, null]}, "seebeck_coefficient_by_axis_microvolt_per_K": {"a": {"300 K": [341, 153, 39, null], "600 K": [424, 230, 85, null], "900 K": [485, 293, 145, null]}, "b": {"300 K": [318, 136, 32, null], "600 K": [402, 210, 70, null], "900 K": [460, 267, 119, null]}, "c": {"300 K": [317, 135, 36, null], "600 K": [402, 211, 71, null], "900 K": [458, 266, 111, null]}}, "conductivity_over_relaxation_time_1e18_per_ohm_m_s": {"300 K": [0.13, 1.3, 10, null], "600 K": [0.12, 1.2, 9.5, null], "900 K": [0.11, 1.1, 8.6, null]}, "conductivity_over_relaxation_time_by_axis_1e18_per_ohm_m_s": {"a": {"300 K": [0.042, 0.46, 4.5, null], "600 K": [0.045, 0.46, 4.3, null], "900 K": [0.045, 0.44, 4.1, null]}, "b": {"300 K": [0.12, 1.1, 8.3, null], "600 K": [0.11, 1.1, 7.9, null], "900 K": [0.096, 0.93, 7.2, null]}, "c": {"300 K": [0.24, 2.3, 17, null], "600 K": [0.22, 2.1, 16, null], "900 K": [0.19, 1.9, 15, null]}}, "undoped_seebeck_coefficient_microvolt_per_K": {"600 K": 169, "900 K": 117}, "undoped_seebeck_coefficient_with_scattering_by_density_of_states_microvolt_per_K": {"600 K": 646, "900 K": 512}, "undoped_seebeck_coefficient_by_axis_microvolt_per_K": {"a": {"600 K": 227, "900 K": -7}, "b": {"600 K": 488, "900 K": 253}, "c": {"600 K": null, "900 K": 91}}, "undoped_conductivity_over_relaxation_time_1e18_per_ohm_m_s": {"600 K": 8.8e-05, "900 K": 0.006}, "undoped_conductivity_over_relaxation_time_by_axis_1e18_per_ohm_m_s": {"a": {"600 K": 3e-05, "900 K": 0.0027}, "b": {"600 K": 6.2e-05, "900 K": 0.0045}, "c": {"600 K": 0.00017, "900 K": 0.011}}, "undoped_carriers_of_each_sign_per_cm3": {"600 K": 430000000000000.0, "900 K": 3.4e+16}, "fermi_level_below_the_valence_band_top_eV": {"300 K": [-0.03, 0.05, 0.27, null], "600 K": [-0.12, 0.02, 0.26, null], "900 K": [-0.23, -0.04, 0.22, null]}, "conductivity_mass_in_electron_masses": {"300 K": [0.21, 0.22, 0.28, null], "600 K": [0.23, 0.23, 0.3, null], "900 K": [0.25, 0.26, 0.33, null]}, "seebeck_mass_in_electron_masses": {"300 K": [0.26, 0.25, 0.25, null], "600 K": [0.25, 0.25, 0.27, null], "900 K": [0.26, 0.27, 0.32, null]}, "highest_power_factor_over_relaxation_time_1e10_W_per_m_K2_s": {"300 K": 2.5, "600 K": 11, "900 K": 27}, "doping_at_that_power_factor_per_cm3": {"300 K": 9e+18, "600 K": 4e+20, "900 K": 6e+20}, "seebeck_coefficient_at_that_power_factor_microvolt_per_K": {"300 K": 146, "600 K": 66, "900 K": 96}, "with_a_coefficient_of_at_least_100_microvolt_per_K": {"highest_power_factor_over_relaxation_time_1e10_W_per_m_K2_s": {"600 K": 6.1, "900 K": 14}, "doping_at_that_power_factor_per_cm3": {"600 K": 2e+19, "900 K": 2e+20}, "seebeck_coefficient_at_that_power_factor_microvolt_per_K": {"600 K": 148, "900 K": 100}}, "gap_of_these_bands_eV": 1.1}, "ground_state": {"method": "r²SCAN", "program": "dft", "energy_above_hull_meV_per_atom": 122, "magnetic_order": "none"}, "notes_on_the_results": {"notes": ["The bands are r²SCAN's, corrected by a fit to HSE06's own levels at 37 k-points. Near the edges the fit misses a point that is left out of it by about 3 meV, on average.", "The bands have a gap of 1.10 eV, against a gap of 0.78 eV in r²SCAN with spin–orbit coupling.", "Within 0.3 eV of their top, the valence bands have maxima at the zone-boundary point k = (0, 1, 0) (one valley). Here k is in the reciprocal axes of the conventional cell. Valleys with a barrier of under 15 meV between them count as one. Where two bands cross, the interpolation can make the crossing look like a valley.", "The sums count the calculated bands' states within 1.2 eV of the band edges, with BoltzTraP2's limit on the Fermi function's argument (fd._FD_XMAX) set to 60. For the second set, our script finds the mean squared velocity at each energy in bins of 0.005 meV, on up to eight randomly shifted k-meshes.", "BoltzTraP2 interpolated the bands from 1,400 k-points that symmetry leaves distinct, and misses further points near the edges by about 1 meV. The crystal's lattice planes lie up to 11.1 Å apart, so each k-point near a band edge was put on a line of 12 across the zone, at right angles to those planes. As a check, the sums were repeated with lines of half as many, and with a Fourier series that is smoother from one line to the next, each time with other random shifts. That changes the given tables of Seebeck coefficients and conductivities by 3% or less, with a coefficient's size taken as at least 86 μV/K and at most 500. Any that it changes by over 5%, or doesn't give, is null, as is an axis's coefficient wherever its conductivity is. So is any mass or power factor that rests on one, or itself changes by over 10%, or whose best doping isn't settled.", "The undoped values hang on the gap, and the coefficient above all on the assumption that electrons and holes have the same relaxation time. At 600 and 900 K they hold only for a perfect crystal, since a real one's defects can outnumber so few carriers. At 300 K so few carriers cross the gap that they aren't given.", "A Seebeck coefficient is also null where the Fermi level would lie over 0.5 eV beyond the gap, which wasn't calculated.", "The highest power factor is sought among the dopings of 10¹⁷ to 10²¹ per cm³ that give the coefficient the carriers' own sign, and leave the Fermi level within 0.5 eV of the gap. At 600 and 900 K it is still rising at one of those limits. At 600 and 900 K its coefficient is under 100 μV/K in size, so the carriers' own conduction of heat would leave a poor thermoelectric.", "The remaining notes are on the crystal's structure and ground state.", "At its size, the gap in r²SCAN is typically 20 to 40% too narrow, by our tests, and can be under half the real one."]}, "run_times": {"this_property": ["r²SCAN+SOC single point with band energies, 10 runs (16 atoms, 75 k-points): from 8 s (bands at 4 k-points) to 1.7 min (bands at 68 k-points) on 16 vCPUs, summing to 9.2 min.", "Gaussian-process model of a hybrid's correction to the bands, 3 runs: 2 to 3 s each on 4 vCPUs (AMD EPYC), summing to 7 s.", "HSE06+SOC single point with band energies, 3 runs (16 atoms, 16 k-points, light settings): from 98 s to 2.8 min (both of those: bands at 9 k-points) on 32 vCPUs (Intel Xeon), summing to 6.4 min.", "r²SCAN+SOC single point with band energies, 12 runs (16 atoms, 75 k-points): from 39 s (bands at 85 k-points) to 2.9 min (bands at 84 k-points) on 16 vCPUs (Intel Xeon), summing to 19 min.", "BoltzTraP2, band interpolation and Boltzmann transport, 3 runs (16 atoms, 14 bands): from 27 s to 60 s (both of those: 1,400 irreducible k-points) on 4 vCPUs (AMD EPYC), summing to 2.1 min.", "BoltzTraP2, band interpolation and search for valleys (16 atoms, 14 bands, 390 irreducible k-points): 10 s on 4 vCPUs (AMD EPYC).", "Together these used 11 vCPU-hours."]}}